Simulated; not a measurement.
{"formula": "K3Ac2BiSe6", "space_group": "C2/m", "property": "spin–orbit splittings at the band edges", "method": {"name": "r²SCAN with spin–orbit coupling", "program": "dft", "known_error": "In our tests on 11 semiconductors with no atom heavier than tellurium, r²SCAN's split-off energies were typically 5% under the measured ones (in Carrier and Wei, arXiv:cond-mat/0403409), while its gaps are usually too narrow, and its spin splittings have had only one test against measurement (Sakano et al., arXiv:1205.3005)."}, "notes": ["The bands, and so the gap, were made self-consistent with spin–orbit coupling, with no atom moved.", "The crystal has an inversion, which with time reversal keeps every level twofold, so no band's spins are split.", "Coordinates of k are in the reciprocal axes of the conventional cell.", "The remaining notes are on the crystal's structure and ground state.", "Without spin–orbit coupling, the gap in r²SCAN+rVV10 of a compound of Pb, Bi or Po can be far wider than the real one, as it is in PbTe and Bi₂Te₃.", "With spin–orbit coupling a gap in r²SCAN+rVV10 is usually too narrow, so it needn't be nearer the real one than the gap without."], "values": {"r²SCAN_gap_without_the_coupling_eV": 3.17, "r²SCAN_gap_with_the_coupling_eV": 2.41, "valence_top_at": "near k = (0.19, 0, −0.03)", "conduction_bottom_at": "near k = (0.02, 0.65, −0.02)", "valence_spin_splitting_meV": 0, "valence_spin_splitting_coefficient_α_eV_Å": 0, "conduction_spin_splitting_meV": 0, "conduction_spin_splitting_coefficient_α_eV_Å": 0}, "structure": {"cell": {"a": 7.715, "b": 13.362, "c": 8.024, "beta": 108.72}, "sites": [["K", "2a", 0, 0, 0], ["K", "4g", 0, 0.3337, 0], ["Bi", "2d", 0, 0.5, 0.5], ["Ac", "4h", 0, 0.1667, 0.5], ["Se", "4i", 0.2518, 0, 0.7196], ["Se", "8j", 0.2344, 0.3392, 0.7206]], "relaxed_in": "r²SCAN+rVV10", "starting_structure": "a calculated one from the Alexandria database"}, "ground_state": {"method": "r²SCAN+rVV10", "program": "dft", "energy_above_hull_meV_per_atom": 6, "magnetic_order": "none"}, "notes_on_the_results": {"notes": ["Without the coupling, neither edge is a threefold level that lies clear of the other bands, so no split-off energy is given."]}, "run_times": {"this_property": ["r²SCAN single point, 2 runs (12 atoms): 29 s (3×3×3 k-mesh) and 51 s (96 k-points) on 4 vCPUs (Intel Xeon).", "r²SCAN single point with band energies, 2 runs (12 atoms, 3×3×3 k-mesh): 8 s (bands at 58 k-points) and 24 s (bands at 81 k-points) on 16 vCPUs.", "r²SCAN single point with band energies (12 atoms, 3×3×3 k-mesh, bands at 15 k-points): 35 s on 4 vCPUs (Intel Xeon).", "r²SCAN+SOC single point with band energies (12 atoms, 3×3×3 k-mesh, with a search for the band edges over many further k-points): 9.6 min on 16 vCPUs (AMD EPYC).", "Together these used 2.8 vCPU-hours."]}}